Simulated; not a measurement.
{"formula": "SiSe2", "space_group": "I4/mcm", "property": "point defect", "of": {"defect": "B on Si's site"}, "method": {"name": "r²SCAN+rVV10 supercell at one k-point, searched from several starting structures in PBEsol, corrected for its size, and set against HSE06's band edges", "program": "VASP 6.6.1, with our DFT code for the band edges and the permittivity, and pydefect 0.10.1 for the correction", "known_error": "Twenty-four acceptors' levels were 0.26 eV from measured ones on average, and mostly too deep; formation energies were 0.5 eV off for Schottky and Frenkel pairs, nearly all in halides, and a like calculation of neutral oxygen vacancies was 0.8 eV off."}, "notes": ["Charges from +1 to −1 were calculated, in a supercell of 48 atoms whose images lie 11.8 Å apart. There, at one mean-value k-point, away from Γ, VASP relaxed seven defect structures with PBEsol, and then, with r²SCAN+rVV10, the best at each charge that the defect held. A relaxation stops, often at its first step in the second functional, once it is predicted to gain under 4 meV more in the first or 8 meV in the second, and that gain is counted. One that runs out of steps may have up to 50 meV left. The size correction (after Kumagai and Oba) uses a static permittivity of 4.2 to 9.0 by axis.", "The remaining notes are on the crystal's structure and ground state.", "The gap in r²SCAN+rVV10 is typically 20 to 30% too narrow, by our tests."], "caution": "Some of these results are doubtful; see the notes after them.", "values": {"host_band_gap_eV": 2.5, "stable_charges": [0, -1], "transition_levels": [{"charges": "0/-1", "above_valence_band_eV": 0.95, "below_conduction_band_eV": 1.56}], "formation_energy_with_fermi_level_at_valence_band_top_eV": {"+1": 1.66, "0": 1.04, "-1": 1.99}, "formation_energy_with_fermi_level_in_mid_gap_eV": 0.74, "growth_for_these_energies": {"favours_the_defect": "most", "chemical_potentials_from_elements_at_0_K_eV": {"B": -0.44, "Si": -1.35}, "in_equilibrium_with": ["solid BSe₂ from the Materials Project"]}, "unpaired_electrons": {"0": 1, "-1": 0}, "capture_of_a_carrier": {"charge_before": 0, "captures": "electron", "zero_phonon_line_eV": 1.56, "relaxation_energy_eV": 0.13, "mean_phonon_energy_meV": null, "huang_rhys_factor": null, "classical_barrier_to_nonradiative_capture_eV": null, "emission_peak_if_radiative_eV": 1.42, "emission_width_at_300_K_eV": 0.2}}, "structure": {"cell": {"a": 7.822, "c": 5.91}, "sites": [["Si", "4b", 0, 0.5, 0.25], ["Se", "8h", 0.1573, 0.6573, 0]], "relaxed_in": "r²SCAN+rVV10", "starting_structure": "a calculated one from the Materials Project"}, "ground_state": {"method": "r²SCAN+rVV10", "program": "our DFT code", "energy_above_hull_meV_per_atom": 30, "magnetic_order": "none"}, "notes_on_the_results": {"notes": ["Aligned by the mean electrostatic potential, HSE06's valence-band top lies 0.35 eV below r²SCAN+rVV10's, and its conduction-band bottom 0.25 eV above r²SCAN+rVV10's, whose gap is 1.90 eV with the supercell's settings. Unless it is said below, a deep level stays put while those edges move, so its depth changes by that edge's shift.", "At a charge of −1, it has 4 Se at 2.09 Å, where Si had 4 Se at 2.28 Å. At a charge of 0, with one unpaired electron and 68% of the atoms' spin on four Se, it has 4 Se at 2.07 Å, where Si had 4 Se at 2.28 Å.", "At a charge of 0 the defect can capture an electron from the conduction-band bottom, which frees 1.56 eV. The atoms then move, by 1.4 amu^½ Å in mass-weighted distance, and give 0.13 eV to phonons, so the emission peaks at 1.42 eV. Of that relaxation, 0.08 eV is the correction for the cell's size, mostly for the ions' polarisation beyond it. The motion and its forces are only those within the cell. They relax too little within the cell for the phonons' energy to be told from noise, but by a classical estimate the band is 0.20 eV wide at half its height at 300 K. As it came, that energy is 42 meV, for a Huang–Rhys factor of 3.1, which is only for information. The two states' parabolas cross 3.8 eV up, which is the classical barrier to capture without light. Any error in HSE06's gap passes into these energies. With so little relaxation the barrier can't be told from noise either. In our tests in GaN, this method's emission peaks were 0.15 to 0.9 eV too low.", "These further numbers aren't settled. At a charge of 0 the search for a trapped hole found one that is bound by 1.27 eV, but only 22% of it lies on its leading atom. The distortion that traps the hole costs 0.15 eV, so that its light would peak at 1.08 eV.", "With the Fermi level less than 0.51 eV below the conduction-band bottom its energy is below zero, so it would form until it had pushed the Fermi level back.", "At a charge of +1, where it isn't stable, the last carriers may be the band's own, which only so small a cell holds near the defect. Only the nearest neighbours are listed, so longer bonds may be left out. HSE06 often makes so wide a gap too narrow, by a few tenths of an eV or, in the widest, by over 2 eV, so levels may lie further from one edge or both than is given, and one just inside the true gap may be missed. The edges' error also passes into the formation energies of charged states, and of those with a shallow or localised carrier.", "The remaining notes are on the crystal's structure and ground state.", "The crystal lies 30 meV per atom above another structure of this formula, one built by analogy with a form of SiS₂, in space group P2_1/c, whose strongest bonds, judged by their lengths, form layers."]}, "run_times": {"this_property": ["Our DFT code, r²SCAN single point, 2 runs (6 atoms): 5 s (45 k-points) and 7 s (256 k-points) on 4 vCPUs (AMD EPYC).", "Our DFT code, r²SCAN single point with band energies, 3 runs (6 atoms, 45 k-points): from 5 s (bands at 25 k-points) to 10 s (bands at 60 k-points) on 4 vCPUs (AMD EPYC), summing to 22 s.", "Our DFT code, HSE06 single point with band energies (6 atoms, 45 k-points, bands at 3 k-points): 19 s on 16 vCPUs (Intel Xeon).", "Our DFT code, r²SCAN single point with band energies (6 atoms, 5×5×5 k-mesh, bands at 4 k-points): 5 s on 4 vCPUs (Intel Xeon).", "Our DFT code, r²SCAN DFPT Γ-point phonons, permittivity and Born charges with their ground state (6 atoms, 96 k-points, further k-points of its own for the field's response): 21 s on 16 vCPUs (Intel Xeon).", "pydefect, finite-size charge corrections, 14 runs: 2 to 3 s each on 4 vCPUs (Intel Xeon), summing to 31 s.", "Its runs, timed or not, include those on the perfect crystal, and any on an element, but not those behind its hull of competing phases."]}}